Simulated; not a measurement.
{"guest": "F", "face": "Ir(100)", "about": "F in place of Ir, from the face inwards. That bears on whether it gathers at the face of a growing film of Ir, or is buried in it. The real clean face rebuilds into a denser layer, for which this cell has no room.", "method": "Plane-wave PAW DFT in VASP 6.6.1, with its usual datasets at 450 eV. rev-vdW-DF2 made the structures, from the proposals of the learned potential PET-MAD. RPBE, BEEF-vdW and r²SCAN+rVV10 are single points on those, with all lengths scaled to each one's own lattice. The face is an ideal one, in a small cell with no other defect, and energies are electronic unless they say otherwise. The slab is Ir48, 9.6 Å thick with its lowest 16 atoms held, in a cell of 0.60 nm² by 23.2 Å. Its k-mesh is 3×3 for structures and 5×5 for energies, which are extrapolated from a Gaussian smearing of 0.2 eV, and have a dipole correction. The slab's runs have no spin, and each state was tested for a magnet from one start in rev-vdW-DF2. Against rev-vdW-DF2's, lengths are +0.7% in RPBE, +0.6% in BEEF-vdW, -0.4% in r²SCAN+rVV10. The guest is counted from HF less ½ H2, in the gas, and the atom that it replaces from solid Ir.", "search": "One Ir atom was replaced in each of 3 of its planes. At each site, PET-MAD relaxed 32 starts up to 1.5 Å off the site, and DFT the lowest one or two that stayed within 2.4 Å of it and left the other atoms on theirs. Any structure in which whole planes of the film had slid was set aside, even if lower, since these values are for the unfaulted film. The guest may be lower between the atoms, on top of the face, or where a neighbour has filled the site, none of which is sought here, and nor is any barrier.", "known_errors": ["Our check against measurements, mostly quoted ones, had only lone atoms in pure metals, with no halogen and only two on a lattice site. It added the interstitials' zero-point energies. For the deepest H's energy against the enthalpy of solution in the bulk, in 14 cases (H), rev-vdW-DF2 was off by a mean 0.11 eV (24% of their mean size), and by 21% in the changes between them, which met our mark. The first figure is 42% in RPBE, 52% in BEEF-vdW and 23% in r²SCAN+rVV10. For the face's state against the deepest, beside the enthalpy of segregation, in 15 cases (C, S, Si and H), rev-vdW-DF2 was off by a mean 0.29 eV (23% of their mean size), and by 56% in the changes between them, which missed our mark. The first figure is 25% in RPBE, 25% in BEEF-vdW and 30% in r²SCAN+rVV10. Those on a lattice site were off by 0.70 eV (50%) and 0.75 eV (79%), against measurements that we had marked beforehand as weak.", "In random samples, the differences between a case's states and tops moved by a mean 0.01 eV (1% of their mean size) and at most 0.10 eV, in 174 cases, with two more k-points each way in rev-vdW-DF2. Lone atoms' formation energies then moved by a mean 0.01 eV (1% of their mean size) and at most 0.14 eV, in 171 cases. The Bader charges' grid wasn't tested.", "Our DFT code, a second code with its own datasets, differed on the energies between states and tops by a mean 0.02 eV (1% of their mean size) and at most 0.14 eV, in 122 cases, and in r²SCAN+rVV10 by a mean 0.02 eV (1% of their mean size) and at most 0.15 eV, in 122 cases. It didn't repeat the formation energies.", "On lattice sites, a larger slab moved those differences in rev-vdW-DF2 by a mean 0.11 eV (13% of their mean size) and at most 0.53 eV, in 18 cases, and the formation energies by a mean 0.09 eV (5% of their mean size) and at most 0.59 eV, in 20 cases.", "Between the atoms, a larger slab moved those differences in rev-vdW-DF2 by a mean 0.08 eV (4% of their mean size) and at most 0.37 eV, in 9 cases, and the formation energies by a mean 0.05 eV (4% of their mean size) and at most 0.20 eV, in 9 cases.", "With three times the starts, on the same potential, 1 of 119 states and 1 of 15 tops were new or over 0.05 eV lower."], "sites": [{"site_under_the_outermost_atoms_Å": 0.0, "the_guest_lies": "beside or over the vacancy, rather than in it", "formation_energy_eV": {"rev-vdW-DF2": 0.7, "RPBE": 0.72, "BEEF-vdW": 0.59, "r²SCAN+rVV10": 0.56, "range": "0.16 eV, 25% of their mean size", "signs": "agree"}, "energy_over_that_at_3.8_Å_eV": {"rev-vdW-DF2": -3.69, "RPBE": -3.94, "BEEF-vdW": -3.75, "r²SCAN+rVV10": -3.83, "range": "0.25 eV, 7% of their mean size", "signs": "agree"}, "in_rev-vdW-DF2": {"move_off_the_site_Å": 2.28, "height_over_the_clean_face's_outermost_atoms_Å": 1.6, "nearest_neighbours_Å": {"Ir": [1.95]}, "bader_charge_e": -0.56, "largest_move_of_a_film_atom_Å": 0.08, "it_and_its_neighbours_Å": "F 0.00 0.00 1.60; Ir 0.83 -0.83 0.04"}}, {"site_under_the_outermost_atoms_Å": 1.8, "the_guest_lies": "in the site", "formation_energy_eV": {"rev-vdW-DF2": 4.42, "RPBE": 4.72, "BEEF-vdW": 4.35, "r²SCAN+rVV10": 4.41, "range": "0.37 eV, 8% of their mean size", "signs": "agree"}, "energy_over_that_at_3.8_Å_eV": {"rev-vdW-DF2": 0.03, "RPBE": 0.06, "BEEF-vdW": 0.01, "r²SCAN+rVV10": 0.02, "range": "0.05 eV, of values near zero", "signs": "too near zero to tell"}, "in_rev-vdW-DF2": {"move_off_the_site_Å": 0.58, "height_over_the_clean_face's_outermost_atoms_Å": -2.36, "nearest_neighbours_Å": {"Ir": [2.31, 2.31, 2.58, 2.58, 2.61, 2.81]}, "bader_charge_e": -0.63, "largest_move_of_a_film_atom_Å": 0.12, "it_and_its_neighbours_Å": "F 0.00 0.00 -2.36; Ir -0.18 -1.80 -3.78; Ir 1.81 0.18 -3.78; Ir -2.14 0.18 -3.78; Ir -0.17 2.14 -3.78; Ir 1.81 -1.80 -1.80; Ir -2.11 -1.78 -1.83"}}, {"site_under_the_outermost_atoms_Å": 3.8, "the_guest_lies": "in the site", "formation_energy_eV": {"rev-vdW-DF2": 4.39, "RPBE": 4.66, "BEEF-vdW": 4.34, "r²SCAN+rVV10": 4.39, "range": "0.32 eV, 7% of their mean size", "signs": "agree"}, "in_rev-vdW-DF2": {"move_off_the_site_Å": 0.46, "height_over_the_clean_face's_outermost_atoms_Å": -3.36, "nearest_neighbours_Å": {"Ir": [2.38, 2.39, 2.6, 2.61, 2.62, 2.79, 2.8]}, "bader_charge_e": -0.64, "largest_move_of_a_film_atom_Å": 0.05, "it_and_its_neighbours_Å": "F 0.00 0.00 -3.36; Ir 0.16 1.81 -1.82; Ir -1.82 -0.17 -1.82; Ir -1.82 1.81 -3.79; Ir 2.11 -0.16 -1.83; Ir 0.16 -2.11 -1.83; Ir 2.10 1.79 -3.79; Ir -1.80 -2.11 -3.79"}}], "run_times": ["a search with the learned potential PET-MAD, 4 runs (48 atoms): 35 to 54 s each on 16 vCPUs (AMD EPYC, Intel Xeon).", "rev-vdW-DF2 single point on a slab in our DFT code, 4 runs (48 atoms): 38 to 84 s each on 16 vCPUs (AMD EPYC, Intel Xeon).", "r²SCAN+rVV10 single point on a slab in our DFT code, 4 runs (48 atoms): 116 to 410 s each on 16 vCPUs (AMD EPYC, Intel Xeon)."]}